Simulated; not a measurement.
{"material": "amorphous SiO₂/largely crystalline HfO₂ with an oxide layer of 50% La and 50% Ra", "family": "dipole layers between amorphous silica and largely crystalline hafnia", "design": {"dopant": "La", "codopant": "Ra", "share": 50}, "added_cations_1e14_per_cm2": {"La": 3.63, "Ra": 3.63}, "method": "Learned potentials made this structure. NEP89 quenched the two films, and PET-MAD relaxed them, and then, with every mass set to 25 u, melted the middle of the stack at 5000 K, held it at 3200 K for 4.5 ps, cooled it to 1400 K in 9 ps and then to 100 K, and relaxed it. r²SCAN at 500 eV (PAW, Γ point, dipole correction) then relaxed it for up to 12 steps, towards 0.12 eV/Å. Atoms tagged 0 stayed where the potentials put them, and those tagged 2 moved as one body. The undoped stacks' and crystalline oxides' values were calculated beforehand in the DFT code, with the same PAW files. A threshold shift is the vacuum step of a blank, which is the same stack with a layer of HfO₂, less this stack's.", "check_against_measurements": "This method missed its check: for six elements, differences between mean shifts were 0.32 V off, where 0.25 was allowed and predicting no change gives 0.44. That supports a large change's direction, and not its size. The other quantities are unchecked. No measured shift was compared for Ra.", "limits": "There is no silicon channel, gate metal or fixed charge, and the layer was put at the interface by hand. The potentials have no explicit long-range electrostatics. PET-MAD's energies favour large dipoles more than r²SCAN's do, so it probably exaggerates differences between layers. The slab's free faces can set its gap. The melt's height is fixed by an assumed volume for each oxide, which the added thickness mostly repeats.", "note": "This is one small glass. Its step scatters from glass to glass by 0.6 to 1.2 V, depending on the layer, so only the mean of many is a prediction. A state's shares are as the DFT code divides it among the atoms, and another division would give other shares.", "zero_of_the_shifts": "The blank only adds HfO₂ to HfO₂, which should shift nothing, yet its vacuum step lies 0.26 ± 0.05 V from that of the stack with no layer, for an unknown cause. So the zero of these shifts is unsure by about that much, and those from the blank were mostly more negative than the measured ones.", "threshold_shift_of_all_cells_V": {"mean": -1.103, "standard_error": 0.084, "cells": 127, "mean_from_the_stack_with_no_layer": -0.842}, "r2SCAN": {"vacuum_step_hafnia_less_silica_eV": -0.111, "slab_gap_eV": 3.31, "highest_filled_state_shares": {"O": 0.93, "Si": 0.0, "Hf": 0.02, "La": 0.02, "Ra": 0.03}, "lowest_empty_state_shares": {"O": 0.61, "Si": 0.29, "Hf": 0.0, "La": 0.08, "Ra": 0.03}, "threshold_shift_V": -1.155, "largest_force_left_eV_per_angstrom": 0.038, "dopants": {"La": {"effective_coordination_number": 4.05, "oxygen_bond_angstrom": 2.303, "share_of_its_oxygens_on_Si": 0.5, "share_of_its_oxygens_on_Hf": 0.36}, "Ra": {"effective_coordination_number": 6.27, "oxygen_bond_angstrom": 2.795, "share_of_its_oxygens_on_Si": 0.39, "share_of_its_oxygens_on_Hf": 0.61}}, "Si_O_Si_bridges": 43, "oxygens_on_one_Si": 10, "O_O_bonds": 0}, "structure_from_the_learned_potentials": {"cell_angstrom": [10.5, 10.5, 30.0], "elements": "O O Si O O O O O O Si Si O Si Si Si O O O Si O O O Si O O O Si Si O O Si O O O Si O Si O O Si O O O O O Si O Si O Si Si O O Si Si Si O O O O O Si O O O O Si Si O O O O Hf O O Hf Hf O O Hf O O O Hf O O O O O O O O O Hf O O O Hf Hf O O Hf O Hf O O Hf O Hf O Hf O O O Hf O Hf Hf O O O O O Hf Hf O Hf Hf Hf Hf O O O O O O Hf O O O O Hf O O La O O La Ra La O O La Ra O O Ra O O O O Ra", "tags": "011110111000001011111011111000010110111000100010011000110110111011010101211221211111222112112222112221111222212121111222221121121111112211222222111111111111111111", "positions_angstrom": [[4.499, 5.243, 8.144], [2.082, 2.917, 9.798], [9.454, 3.387, 11.138], [3.723, 1.897, 14.379], [1.81, 8.995, 11.869], [5.368, 9.921, 7.974], [9.233, 1.458, 14.145], [1.484, 5.135, 11.124], [8.169, 7.273, 10.887], [0.792, 3.009, 8.794], [7.914, 2.068, 6.52], [8.447, 5.785, 8.653], [2.76, 0.124, 5.78], [0.438, 2.083, 6.01], [7.546, 6.917, 9.399], [2.792, 8.955, 5.366], [1.906, 3.759, 17.09], [8.307, 8.342, 8.85], [0.548, 4.199, 16.276], [6.025, 6.506, 9.695], [6.567, 8.744, 13.395], [0.823, 3.657, 5.625], [3.299, 9.5, 11.409], [6.165, 3.89, 9.894], [4.082, 8.442, 14.638], [9.954, 3.024, 9.657], [2.899, 1.66, 13.049], [3.788, 9.513, 8.167], [1.086, 4.467, 8.076], [6.609, 2.054, 5.515], [2.963, 7.455, 6.197], [5.537, 6.434, 13.594], [4.731, 3.863, 5.89], [8.032, 2.648, 11.238], [5.13, 5.112, 9.61], [4.02, 1.155, 5.361], [2.596, 3.967, 10.937], [0.089, 7.064, 12.429], [4.386, 8.444, 11.989], [8.201, 5.135, 7.196], [9.337, 1.757, 5.767], [6.716, 5.608, 6.627], [0.738, 5.778, 15.979], [8.079, 3.522, 7.224], [2.84, 0.066, 7.399], [6.01, 0.874, 8.39], [9.399, 5.022, 11.331], [5.057, 2.26, 6.048], [9.622, 5.495, 6.426], [0.19, 6.046, 11.157], [6.43, 2.59, 10.84], [3.342, 8.028, 7.674], [1.396, 0.926, 5.32], [5.08, 5.308, 6.615], [0.332, 8.738, 12.432], [0.096, 2.206, 13.777], [7.493, 1.018, 7.711], [9.806, 9.319, 11.19], [10.418, 2.889, 12.292], [1.676, 6.366, 6.214], [3.923, 4.861, 10.63], [5.059, 8.015, 13.458], [0.051, 7.106, 9.898], [4.261, 6.503, 5.816], [3.462, 9.58, 9.784], [0.46, 3.349, 14.866], [0.707, 5.04, 6.563], [9.352, 8.203, 10.126], [0.707, 1.94, 7.592], [3.479, 0.478, 12.071], [5.08, 1.998, 7.66], [6.161, 1.211, 9.969], [9.105, 4.724, 23.142], [7.295, 10.189, 19.035], [0.217, 10.326, 18.953], [3.853, 2.138, 24.247], [7.353, 2.139, 24.249], [0.423, 5.223, 19.004], [5.602, 6.087, 24.622], [2.078, 9.012, 19.128], [3.963, 10.252, 18.989], [5.606, 7.492, 20.746], [9.117, 7.46, 20.789], [9.092, 8.866, 19.26], [0.349, 8.861, 22.866], [9.106, 3.282, 24.671], [3.853, 8.86, 22.862], [2.068, 8.899, 17.127], [3.505, 2.509, 19.229], [3.857, 6.139, 22.663], [0.66, 2.766, 19.814], [7.385, 7.584, 19.058], [7.348, 8.859, 22.864], [9.098, 9.973, 23.149], [7.351, 6.14, 22.663], [9.099, 0.839, 24.621], [2.144, 5.007, 20.987], [0.42, 6.499, 20.579], [5.601, 9.977, 23.152], [7.358, 3.61, 22.855], [2.102, 3.28, 24.665], [0.198, 0.993, 20.52], [5.585, 10.228, 21.021], [5.574, 3.833, 18.678], [9.124, 4.911, 20.997], [0.354, 6.141, 22.662], [5.606, 4.727, 23.14], [5.602, 0.842, 24.628], [0.35, 7.384, 24.252], [9.078, 10.246, 21.023], [3.852, 7.385, 24.252], [6.072, 2.464, 17.423], [9.097, 8.528, 24.676], [3.831, 5.109, 18.945], [9.369, 3.917, 19.192], [2.103, 7.636, 20.791], [7.314, 6.215, 20.586], [0.352, 2.137, 24.245], [2.101, 6.085, 24.618], [3.856, 3.609, 22.853], [2.102, 0.838, 24.618], [0.349, 0.89, 22.662], [5.672, 8.507, 17.224], [7.272, 0.967, 20.574], [7.348, 7.384, 24.253], [5.61, 4.982, 20.941], [2.146, 3.959, 19.096], [2.101, 9.972, 23.146], [5.579, 8.847, 19.189], [3.866, 6.39, 20.562], [3.767, 7.736, 18.973], [8.78, 2.061, 19.784], [2.087, 0.096, 20.84], [0.36, 7.816, 18.942], [3.859, 0.89, 22.664], [2.101, 8.528, 24.674], [4.034, 1.071, 20.487], [5.8, 2.249, 20.276], [7.349, 0.89, 22.665], [0.354, 3.61, 22.851], [5.598, 8.531, 24.68], [2.105, 4.724, 23.14], [9.102, 6.087, 24.62], [5.604, 3.284, 24.666], [7.361, 0.472, 13.066], [8.647, 6.696, 15.17], [5.575, 5.118, 16.995], [7.855, 6.768, 13.222], [3.42, 6.598, 16.519], [0.103, 8.022, 15.982], [2.863, 3.11, 12.259], [6.534, 0.967, 14.914], [7.192, 6.797, 16.914], [8.303, 1.094, 16.767], [7.477, 4.796, 18.965], [5.802, 2.377, 12.269], [4.166, 0.104, 16.196], [10.267, 9.161, 13.838], [1.379, 1.236, 13.501], [9.71, 3.726, 17.155], [8.904, 8.781, 17.226], [5.545, 3.534, 14.711]]}, "structure_after_r2SCAN": {"cell_angstrom": [10.5, 10.5, 30.0], "elements": "O O Si O O O O O O Si Si O Si Si Si O O O Si O O O Si O O O Si Si O O Si O O O Si O Si O O Si O O O O O Si O Si O Si Si O O Si Si Si O O O O O Si O O O O Si Si O O O O Hf O O Hf Hf O O Hf O O O Hf O O O O O O O O O Hf O O O Hf Hf O O Hf O Hf O O Hf O Hf O Hf O O O Hf O Hf Hf O O O O O Hf Hf O Hf Hf Hf Hf O O O O O O Hf O O O O Hf O O La O O La Ra La O O La Ra O O Ra O O O O Ra", "tags": "011110111000001011111011111000010110111000100010011000110110111011010101211221211111222112112222112221111222212121111222221121121111112211222222111111111111111111", "positions_angstrom": [[4.499, 5.243, 8.144], [2.116, 2.906, 9.75], [9.425, 3.375, 11.159], [3.633, 1.792, 14.38], [1.839, 8.894, 11.816], [5.368, 9.921, 7.974], [9.21, 1.389, 14.241], [1.449, 5.088, 11.074], [8.176, 7.254, 10.92], [0.792, 3.009, 8.794], [7.914, 2.068, 6.52], [8.447, 5.785, 8.653], [2.76, 0.124, 5.78], [0.438, 2.083, 6.01], [7.554, 6.909, 9.434], [2.792, 8.955, 5.366], [1.816, 3.703, 17.242], [8.293, 8.347, 8.9], [0.487, 4.151, 16.393], [6.028, 6.495, 9.689], [6.625, 8.676, 13.337], [0.823, 3.657, 5.625], [3.301, 9.483, 11.394], [6.14, 3.878, 9.894], [4.153, 8.393, 14.596], [9.998, 2.953, 9.71], [2.831, 1.629, 13.04], [3.788, 9.513, 8.167], [1.086, 4.467, 8.076], [6.609, 2.054, 5.515], [2.963, 7.455, 6.197], [5.554, 6.383, 13.469], [4.731, 3.863, 5.89], [8.013, 2.626, 11.188], [5.121, 5.107, 9.62], [4.02, 1.155, 5.361], [2.592, 3.942, 10.927], [0.093, 7.002, 12.412], [4.432, 8.468, 11.944], [8.201, 5.135, 7.196], [9.337, 1.757, 5.767], [6.716, 5.608, 6.627], [0.678, 5.723, 16.077], [8.079, 3.522, 7.224], [2.84, 0.066, 7.399], [6.01, 0.874, 8.39], [9.363, 5.016, 11.233], [5.057, 2.26, 6.048], [9.622, 5.495, 6.426], [0.173, 6.02, 11.118], [6.406, 2.578, 10.857], [3.342, 8.028, 7.674], [1.396, 0.926, 5.32], [5.08, 5.308, 6.615], [0.387, 8.669, 12.455], [0.033, 2.186, 13.853], [7.493, 1.018, 7.711], [9.832, 9.291, 11.244], [10.277, 2.988, 12.431], [1.676, 6.366, 6.214], [3.897, 4.868, 10.616], [5.106, 7.976, 13.399], [0.041, 7.107, 9.883], [4.261, 6.503, 5.816], [3.453, 9.578, 9.762], [0.428, 3.276, 14.988], [0.707, 5.04, 6.563], [9.35, 8.201, 10.173], [0.707, 1.94, 7.592], [3.394, 0.477, 12.013], [5.08, 1.998, 7.66], [6.127, 1.211, 9.96], [9.078, 4.722, 23.275], [7.266, 10.157, 19.155], [0.187, 10.326, 19.067], [3.826, 2.135, 24.381], [7.326, 2.136, 24.383], [0.367, 5.211, 19.144], [5.575, 6.084, 24.756], [2.055, 8.991, 19.232], [3.956, 10.242, 19.102], [5.573, 7.458, 20.863], [9.081, 7.446, 20.932], [9.064, 8.848, 19.379], [0.322, 8.858, 22.999], [9.079, 3.279, 24.805], [3.826, 8.857, 22.996], [2.022, 8.882, 17.248], [3.443, 2.518, 19.455], [3.83, 6.136, 22.797], [0.612, 2.769, 19.976], [7.369, 7.551, 19.2], [7.32, 8.856, 22.998], [9.07, 9.97, 23.282], [7.324, 6.137, 22.797], [9.071, 0.836, 24.755], [2.111, 4.995, 21.12], [0.385, 6.489, 20.716], [5.574, 9.974, 23.286], [7.33, 3.607, 22.989], [2.075, 3.277, 24.799], [0.172, 0.971, 20.635], [5.569, 10.198, 21.161], [5.51, 3.804, 18.772], [9.087, 4.884, 21.133], [0.326, 6.138, 22.796], [5.578, 4.724, 23.274], [5.575, 0.839, 24.762], [0.323, 7.381, 24.386], [9.058, 10.226, 21.156], [3.824, 7.382, 24.385], [5.859, 2.406, 17.522], [9.07, 8.525, 24.81], [3.783, 5.096, 19.048], [9.335, 3.881, 19.328], [2.074, 7.619, 20.937], [7.283, 6.176, 20.716], [0.324, 2.134, 24.379], [2.074, 6.082, 24.752], [3.828, 3.606, 22.987], [2.074, 0.835, 24.752], [0.322, 0.887, 22.796], [5.634, 8.389, 17.356], [7.246, 0.928, 20.694], [7.321, 7.381, 24.386], [5.57, 4.964, 21.1], [2.1, 3.948, 19.223], [2.074, 9.969, 23.28], [5.55, 8.799, 19.298], [3.822, 6.366, 20.683], [3.724, 7.719, 19.119], [8.746, 2.017, 19.878], [2.06, 0.069, 20.972], [0.332, 7.807, 19.1], [3.832, 0.887, 22.798], [2.074, 8.525, 24.808], [4.012, 1.034, 20.609], [5.788, 2.205, 20.364], [7.322, 0.887, 22.799], [0.326, 3.607, 22.985], [5.571, 8.528, 24.814], [2.078, 4.721, 23.274], [9.074, 6.084, 24.754], [5.577, 3.281, 24.8], [7.3, 0.466, 13.162], [8.588, 6.729, 15.226], [5.6, 5.076, 17.109], [7.852, 6.632, 13.262], [3.458, 6.6, 16.582], [0.089, 7.99, 16.077], [2.824, 3.088, 12.249], [6.491, 0.946, 14.973], [7.207, 6.735, 17.054], [8.255, 1.09, 16.91], [7.434, 4.746, 19.107], [5.794, 2.403, 12.292], [4.166, 0.04, 16.282], [10.426, 9.07, 13.896], [1.286, 1.242, 13.421], [9.64, 3.703, 17.273], [8.901, 8.745, 17.349], [5.446, 3.459, 14.874]]}, "run_times": ["melt and quench of 2 cells with the learned potential PET-MAD, 64 runs (162 atoms): 2,928 to 5,736 s each on 4 vCPUs (AMD EPYC, Intel Xeon).", "r²SCAN relaxation, 128 runs (162 atoms): 255 to 2,929 s each on 16 vCPUs (AMD EPYC, Intel Xeon).", "HSE06 single point, 4 runs (162 atoms): 498 to 577 s each on 16 vCPUs (AMD EPYC)."]}